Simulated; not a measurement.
{"formula": "C14H28N2O12Zn", "space_group": "P-1", "property": "Seebeck coefficient against doping and temperature", "of": {"carriers": "holes"}, "method": {"name": "Boltzmann equation at a constant relaxation time, on HSE06's bands with spin–orbit coupling, as our own script fitted them to its levels and r²SCAN's", "program": "The DFT code and BoltzTraP2 26.3.1", "known_error": "In our only tests with gaps over 1 eV in r²SCAN, on three oxides and TiCoSb, whose gaps reach 2.2 eV, it fell short of all 14 measured coefficients, typically by a third."}, "notes": ["BoltzTraP2 interpolated the bands from 164 k-points that symmetry leaves distinct, and misses further points near the edges by about 2 meV.", "Each mass is that of one parabolic band with as many holes and the same conductivity or Seebeck coefficient.", "While one sign of carrier conducts, the coefficient depends on how the relaxation time changes with energy, and not on its length. The second set of values has scattering in proportion to the density of states, which in doped crystals missed measurements by more, nearly always falling short, and sometimes had the wrong sign.", "The highest power factor is sought among the dopings of 10¹⁷ to 10²¹ per cm³ that give the coefficient the carriers' own sign, and leave the Fermi level within 0.5 eV of the gap.", "Doping only moves the Fermi level in the static crystal's bands, which is crude at 10²¹ per cm³. Phonon drag and polarons are left out, and whether the crystal can be so doped or so heated isn't calculated.", "The remaining notes are on the crystal's structure and ground state.", "The gap in r²SCAN+rVV10 is typically 20 to 30% too narrow, by our tests."], "caution": "Some of these results are doubtful; see the notes after them.", "values": {"net_doping_per_cm3": [1e+18, 1e+19, 1e+20, 1e+21], "seebeck_coefficient_microvolt_per_K": {"300 K": [717, 518, 319, 107], "600 K": [749, 551, 352, 148], "900 K": [783, 584, 386, 187]}, "seebeck_coefficient_with_scattering_by_density_of_states_microvolt_per_K": {"300 K": [716, 518, 319, 116], "600 K": [758, 559, 361, 159], "900 K": [793, 595, 396, 199]}, "seebeck_coefficient_by_axis_microvolt_per_K": {"best conducting": {"300 K": [718, 519, 319, 106], "600 K": [745, 547, 348, 142], "900 K": [775, 577, 378, 178]}, "second": {"300 K": [707, 509, 310, 107], "600 K": [778, 580, 382, 190], "900 K": [824, 625, 427, 233]}, "third": {"300 K": [758, 560, 362, 166], "600 K": [867, 669, 472, 281], "900 K": [911, 713, 515, 317]}}, "conductivity_over_relaxation_time_1e18_per_ohm_m_s": {"300 K": [0.0041, 0.041, 0.4, 3.3], "600 K": [0.0023, 0.023, 0.23, 1.9], "900 K": [0.0016, 0.016, 0.16, 1.4]}, "conductivity_over_relaxation_time_by_axis_1e18_per_ohm_m_s": {"best conducting": {"300 K": [0.011, 0.11, 1.1, 9.1], "600 K": [0.0064, 0.064, 0.63, 5.2], "900 K": [0.0043, 0.043, 0.42, 3.7]}, "second": {"300 K": [0.00089, 0.0089, 0.087, 0.66], "600 K": [0.00055, 0.0055, 0.054, 0.48], "900 K": [0.00045, 0.0045, 0.045, 0.42]}, "third": {"300 K": [7.8e-05, 0.00078, 0.0077, 0.072], "600 K": [8.5e-05, 0.00085, 0.0085, 0.088], "900 K": [0.00011, 0.0011, 0.011, 0.11]}}, "fermi_level_below_the_valence_band_top_eV": {"300 K": [-0.18, -0.12, -0.06, 0.01], "600 K": [-0.39, -0.28, -0.16, -0.02], "900 K": [-0.62, -0.44, -0.26, -0.07]}, "conductivity_mass_in_electron_masses": {"300 K": [6.9, 6.9, 7.0, 8.6], "600 K": [12, 12, 12, 15], "900 K": [17, 17, 18, 20]}, "seebeck_mass_in_electron_masses": {"300 K": [5.7, 5.6, 5.5, 3.9], "600 K": [3.6, 3.6, 3.6, 3.0], "900 K": [3.1, 3.1, 3.1, 2.9]}, "highest_power_factor_over_relaxation_time_1e10_W_per_m_K2_s": {"300 K": 5.7, "600 K": 4.7, "900 K": 4.9}, "doping_at_that_power_factor_per_cm3": {"300 K": 4e+20, "600 K": 6e+20, "900 K": 9e+20}, "seebeck_coefficient_at_that_power_factor_microvolt_per_K": {"300 K": 196, "600 K": 200, "900 K": 197}, "gap_of_these_bands_eV": 4.2}, "structure": {"cell": {"a": 6.859, "b": 7.723, "c": 9.69, "alpha": 79.41, "beta": 87.37, "gamma": 70.91}, "sites": [["N", "2i", 0.0409, 0.8051, 0.1882], ["H", "2i", 0.0652, -0.0183, 0.6981], ["H", "2i", 0.0945, 0.1822, 0.4771], ["H", "2i", 0.1145, 0.353, 0.3014], ["H", "2i", 0.1381, 0.5754, 0.0913], ["H", "2i", 0.2418, 0.1933, 0.0174], ["H", "2i", 0.2454, 0.0882, 0.1723], ["H", "2i", 0.3053, 0.7638, 0.8693], ["H", "2i", 0.3984, 0.816, 0.9984], ["H", "2i", 0.3597, 0.4049, 0.5877], ["H", "2i", 0.3742, 0.3827, 0.8411], ["H", "2i", 0.39, 0.6236, 0.3654], ["H", "2i", 0.4155, 0.9025, 0.4073], ["H", "2i", 0.4381, 0.1745, 0.812], ["H", "2i", 0.5069, 0.0552, 0.3343], ["Zn", "1a", 0, 0, 0], ["C", "2i", 0.0097, 0.5634, 0.4349], ["C", "2i", 0.022, 0.1308, 0.6926], ["C", "2i", 0.0391, 0.2453, 0.5684], ["C", "2i", 0.0756, 0.4981, 0.3096], ["C", "2i", 0.0893, 0.6224, 0.19], ["C", "2i", 0.3996, 0.6403, 0.6512], ["C", "2i", 0.4748, 0.476, 0.576], ["O", "2i", 0.1525, 0.1582, 0.0926], ["O", "2i", 0.2871, 0.8627, 0.9269], ["O", "2i", 0.3435, 0.6051, 0.7767], ["O", "2i", 0.3975, 0.7992, 0.5892], ["O", "2i", 0.3991, 0.2504, 0.8859], ["O", "2i", 0.4314, 0.9734, 0.3148]], "relaxed_in": "r²SCAN+rVV10", "starting_structure": "a measured one from the Crystallography Open Database"}, "ground_state": {"method": "r²SCAN+rVV10", "program": "dft", "energy_above_hull_meV_per_atom": 96, "magnetic_order": "none"}, "notes_on_the_results": {"notes": ["The holes are so heavy that they may hop rather than move in bands, which the calculation assumes.", "The bands are r²SCAN's, corrected by a fit to HSE06's own levels at 48 k-points. Near the edges the fit misses a point that is left out of it by about 15 meV, on average.", "The bands have a gap of 4.20 eV, against a gap of 2.95 eV in r²SCAN with spin–orbit coupling.", "Within 0.3 eV of their top, the valence bands have maxima at the zone-boundary point k = (0.5, 0, −0.5) (one valley) and at the zone-boundary point k = (0, 0.5, 0) (one valley, 0.14 eV lower). Here k is in the reciprocal axes of the conventional cell. Near the valence band's top the fit misses one of HSE06's own levels by 43 meV, so a valley there may be only the fit's, and the holes' masses and coefficients may be well off. Valleys with a barrier of under 15 meV between them count as one.", "The values without an axis are for grains of all orientations side by side. In so low a symmetry the axes are the conductivity's principal ones, which are found anew at each doping and temperature. It can conduct under 5% as well along the third as it does at best, so the coefficient there is of little use.", "The remaining notes are on the crystal's structure and ground state.", "Its volume ends 7% smaller than in the measured structure from which it began. The calculation leaves out thermal and zero-point expansion."]}, "run_times": {"this_property": ["r²SCAN single point, 2 runs (57 atoms): 10 s (24 k-points) and 18 s (90 k-points) on 16 vCPUs (AMD EPYC).", "r²SCAN single point with band energies, 3 runs (57 atoms, 24 k-points): from 11 s (bands at 15 k-points) to 22 s (bands at 107 k-points) on 16 vCPUs (AMD EPYC), summing to 46 s.", "r²SCAN+SOC single point with band energies, 5 runs (57 atoms, 24 k-points): from 27 s (bands at 29 k-points) to 2.1 min (bands at 46 k-points) on 16 vCPUs, summing to 4.8 min.", "Gaussian-process model of a hybrid's correction to the bands, 4 runs: 2 to 3 s each on 4 vCPUs (AMD EPYC), summing to 9 s.", "HSE06+SOC single point with band energies, 4 runs (57 atoms, 8 k-points, light settings): from 2.1 min to 4.9 min (both of those: bands at 12 k-points) on 32 vCPUs (Intel Xeon), summing to 13 min.", "BoltzTraP2, band interpolation and Boltzmann transport (57 atoms, 14 bands, 164 irreducible k-points): 5 s on 4 vCPUs (AMD EPYC).", "BoltzTraP2, band interpolation and search for valleys (57 atoms, 14 bands, 164 irreducible k-points): 3 s on 4 vCPUs (AMD EPYC).", "Together these used 8.4 vCPU-hours."]}}